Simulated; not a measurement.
{"formula": "ScPS4", "space_group": "P2_1/c", "property": "refractive index and optical absorption", "method": {"name": "r²SCAN+rVV10 by independent particles, moved to HSE06's gap, without excitons, local fields, phonons or spin–orbit coupling", "program": "dft", "known_error": "In our tests on 54 crystals with direct gaps over 1.2 eV, it missed the refractive index measured below the gap by 3% on average, while Abbe numbers were about a quarter too high, and absorption near the edge was often only half the measured."}, "notes": ["Local fields would lower the index and the absorption most for light polarised perpendicular to its layers. In our tests on four layered semiconductors, that index less the one within the layers was 0.2 to 0.6 too high, so a large birefringence may be half the real one, and a small one many times too small or of the wrong sign.", "The onsets share the error of HSE06's gap. In our tests on 150 semiconductors to which it gave 1 to 4 eV, HSE06 missed the measured gap by 0.3 eV on average, and was up to about 1 eV too narrow in ionic ones.", "The remaining notes are on the crystal's structure and ground state.", "The gap in r²SCAN+rVV10 is typically 20 to 30% too narrow, by our tests."], "structure": {"cell": {"a": 7.952, "b": 6.361, "c": 12.188, "beta": 121.79}, "sites": [["Sc", "4e", 0.0598, 0.1735, 0.1663], ["P", "4e", 0.1939, 0.2275, 0.4645], ["S", "4e", 0.0953, 0.7259, 0.5876], ["S", "4e", 0.2281, 0.5442, 0.8862], ["S", "4e", 0.2504, 0.0518, 0.8658], ["S", "4e", 0.3673, 0.2425, 0.657]], "relaxed_in": "r²SCAN+rVV10", "starting_structure": "a calculated one from the Open Quantum Materials Database"}, "values": {"refractive_index_at_long_wavelengths": 2.41, "electronic_permittivity": 5.8, "refractive_index_at_589_nm": 2.54, "refractive_index_at_589_nm_by_polarisation": {"perpendicular to the bc plane": 2.42, "along b": 2.53, "along c": 2.67}, "birefringence_at_long_wavelengths": 0.197, "birefringence_at_589_nm": 0.243, "abbe_number": 13, "onset_of_direct_absorption_at_1_per_μm_eV": 2.98, "onset_above_band_gap_eV": 0.21, "onset_of_direct_absorption_at_10_per_μm_eV": 3.62, "direct_absorption_at_589_nm_per_μm": 0, "efficiency_of_an_ideal_solar_cell_0.5_μm_thick_by_direct_absorption_percent": 5.1}, "ground_state": {"method": "r²SCAN+rVV10", "program": "dft", "energy_above_hull_meV_per_atom": 0, "magnetic_order": "none"}, "notes_on_the_results": {"notes": ["Every transition is moved up by 0.75 eV, which makes the least direct gap 2.77 eV, as in HSE06. That is also its band gap.", "The transition across r²SCAN+rVV10's least direct gap, at Γ, is weak: its Kane energy 2|p|²/m is 0.10 eV, as a mean over polarisations. The first transition at that point whose mean Kane energy is 1 eV or more lies 1.48 eV higher.", "Some polarisation reaches 1 per μm at 2.81 eV, and at 3.15 eV all of them do, a spread of 0.34 eV. The first polarisation lies at 26° from c and the last along b, 90° apart.", "Up to 10 eV, the mean ε₂, smoothed by 0.1 eV, has a peak of 8.0 at 5.6 eV.", "Sunlight (AM1.5G) offers 3.3 mA/cm² above the band gap of 2.77 eV, of which a film 500 nm thick on a mirror, with no reflection at its front, absorbs 2.2. With only the radiative loss of a perfect absorber with that gap, a film's efficiency would be 5.1%."]}, "run_times": {"this_property": ["HSE06 single point with band energies (24 atoms, 18 k-points, bands at 6 k-points): 28 s on 16 vCPUs (AMD EPYC).", "r²SCAN+rVV10 single point with independent-particle optics (24 atoms, 36 k-points, 18-point k-mesh for the optics, 199 bands, k·p interpolation between the k-points): 34 s on 16 vCPUs (AMD EPYC).", "r²SCAN+rVV10 single point with independent-particle optics (24 atoms, 36 k-points, 1 k-point for the optics, 60 empty bands): 19 s on 16 vCPUs (AMD EPYC).", "Together these used 22 vCPU-minutes."]}}